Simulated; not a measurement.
{"formula": "SrNbO2N", "space_group": "Ima2", "property": "infrared spectrum", "method": {"name": "r²SCAN, from the harmonic vibrations at Γ and the Born charges", "program": "dft", "known_error": "In our tests of r²SCAN on 200 measured infrared and Raman lines of 41 crystals, half of the frequencies were within 1.6% and nine in ten within 7%, soft ones worst, but no intensity was compared with a measurement."}, "notes": ["By symmetry, the optical modes are 5A2, seen in Raman spectra alone; and 7A1 + 6B1 + 9B2, seen in both Raman and infrared spectra.", "Only a few kinds of bond are examined in naming a mode's motion, so it may also stretch others.", "The lines are at their harmonic, transverse frequencies, and a negative one is imaginary. Stability away from Γ wasn't calculated. Intensities are areas, averaged over directions and for a mole of the formula as it's written. A relative one has the largest as 100, and is null where symmetry forbids the line. Brackets give the direction of the field that is absorbed. Only the main shares of the kinetic energy are given."], "caution": "Some of these results are doubtful; see the notes after them.", "structure": {"cell": {"a": 5.705, "b": 5.731, "c": 8.059}, "sites": [["Sr", "4b", 0.25, 0.2464, 0], ["Nb", "4b", 0.25, 0.7353, 0.2469], ["O", "4a", 0, 0, 0.1993], ["O", "4b", 0.25, 0.6947, 0.9823], ["N", "4a", 0, 0, 0.7576]], "relaxed_in": "r²SCAN", "starting_structure": "a calculated one from the Open Quantum Materials Database"}, "values": {"infrared_active_lines": 22, "strongest_line_cm-1": null, "as_calculated_for_the_unstable_structure": {"strongest_line_cm-1": null, "its_intensity_km_per_mol": null, "total_intensity_km_per_mol": 16615, "highest_polar_longitudinal_frequency_cm-1": 976, "lines": [{"frequency_cm-1": -244, "symmetry": "B1 (∥ a)", "relative_intensity": 100, "raman_active": true, "kinetic_energy": "O 35%, Nb 33%, N 32%", "motion": "stretches Nb–N and Nb–O"}, {"frequency_cm-1": 58, "symmetry": "A2", "relative_intensity": null, "raman_active": true, "kinetic_energy": "O 67%, N 23%"}, {"frequency_cm-1": 117, "symmetry": "B2 (∥ b)", "relative_intensity": 33, "raman_active": true, "kinetic_energy": "Nb 40%, O 32%, Sr 21%", "motion": "stretches Nb–O"}, {"frequency_cm-1": 120, "symmetry": "B1 (∥ a)", "relative_intensity": 0, "raman_active": true, "kinetic_energy": "N 34%, O 32%, Sr 23%"}, {"frequency_cm-1": 138, "symmetry": "A2", "relative_intensity": null, "raman_active": true, "kinetic_energy": "Sr 89%"}, {"frequency_cm-1": 141, "symmetry": "B2 (∥ b)", "relative_intensity": 7, "raman_active": true, "kinetic_energy": "Sr 83%"}, {"frequency_cm-1": 142, "symmetry": "A1 (∥ c)", "relative_intensity": 4, "raman_active": true, "kinetic_energy": "Sr 59%, Nb 17%"}, {"frequency_cm-1": 144, "symmetry": "B1 (∥ a)", "relative_intensity": 0, "raman_active": true, "kinetic_energy": "O 38%, Sr 35%, N 16%"}, {"frequency_cm-1": 149, "symmetry": "A1 (∥ c)", "relative_intensity": 0, "raman_active": true, "kinetic_energy": "Sr 94%"}, {"frequency_cm-1": 174, "symmetry": "B2 (∥ b)", "relative_intensity": 10, "raman_active": true, "kinetic_energy": "Sr 57%, O 24%"}, {"frequency_cm-1": 193, "symmetry": "A1 (∥ c)", "relative_intensity": 3, "raman_active": true, "kinetic_energy": "O 81%"}, {"frequency_cm-1": 246, "symmetry": "A1 (∥ c)", "relative_intensity": 21, "raman_active": true, "kinetic_energy": "Nb 40%, N 37%, O 21%"}, {"frequency_cm-1": 254, "symmetry": "B1 (∥ a)", "relative_intensity": 0, "raman_active": true, "kinetic_energy": "O 74%, N 20%"}, {"frequency_cm-1": 254, "symmetry": "A2", "relative_intensity": null, "raman_active": true, "kinetic_energy": "O 67%, N 33%"}, {"frequency_cm-1": 291, "symmetry": "B2 (∥ b)", "relative_intensity": 0, "raman_active": true, "kinetic_energy": "Nb 86%"}, {"frequency_cm-1": 304, "symmetry": "B2 (∥ b)", "relative_intensity": 0, "raman_active": true, "kinetic_energy": "O 82%, N 18%"}, {"frequency_cm-1": 337, "symmetry": "A2", "relative_intensity": null, "raman_active": true, "kinetic_energy": "Nb 99%"}, {"frequency_cm-1": 344, "symmetry": "A1 (∥ c)", "relative_intensity": 1, "raman_active": true, "kinetic_energy": "Nb 94%"}, {"frequency_cm-1": 421, "symmetry": "A2", "relative_intensity": null, "raman_active": true, "kinetic_energy": "O 59%, N 40%"}, {"frequency_cm-1": 426, "symmetry": "B1 (∥ a)", "relative_intensity": 4, "raman_active": true, "kinetic_energy": "O 82%, N 18%", "motion": "stretches Nb–O"}, {"frequency_cm-1": 429, "symmetry": "A1 (∥ c)", "relative_intensity": 0, "raman_active": true, "kinetic_energy": "O 81%, N 19%"}, {"frequency_cm-1": 460, "symmetry": "B2 (∥ b)", "relative_intensity": 2, "raman_active": true, "kinetic_energy": "O 68%, N 32%"}, {"frequency_cm-1": 511, "symmetry": "B2 (∥ b)", "relative_intensity": 3, "raman_active": true, "kinetic_energy": "O 58%, N 40%", "motion": "stretches Nb–O"}, {"frequency_cm-1": 529, "symmetry": "B1 (∥ a)", "relative_intensity": 33, "raman_active": true, "kinetic_energy": "N 74%, O 25%", "motion": "stretches Nb–N"}, {"frequency_cm-1": 570, "symmetry": "A1 (∥ c)", "relative_intensity": 13, "raman_active": true, "kinetic_energy": "O 83%, N 16%", "motion": "stretches Nb–O"}, {"frequency_cm-1": 579, "symmetry": "B2 (∥ b)", "relative_intensity": 9, "raman_active": true, "kinetic_energy": "O 71%, N 19%", "motion": "stretches Nb–O"}, {"frequency_cm-1": 942, "symmetry": "B2 (∥ b)", "relative_intensity": 5, "raman_active": true, "kinetic_energy": "N 70%, O 30%", "motion": "stretches Nb–N"}]}}, "ground_state": {"method": "r²SCAN", "program": "dft", "energy_above_hull_meV_per_atom": 10, "magnetic_order": "none"}, "notes_on_the_results": {"notes": ["The mode at 244i cm⁻¹ would give the strongest line if its frequency were real. No line or strength counts as a value, since the structure is unstable.", "The Born charges, as means over directions and each element's atoms, are 2.46 for Sr, 9.03 for Nb, −3.28 for O and −4.91 for N. A line's dipole needn't follow from the mean Born charges, since their principal values run from 6.68 to 11.68 for Nb, from −5.65 to −1.94 for O and from −10.64 to −1.95 for N.", "An imaginary frequency means that in r²SCAN the crystal would distort along that vibration. Moving the atoms along the vibration at 244i cm⁻¹ would lower the space group to Cc.", "The remaining notes are on the crystal's structure and ground state.", "The crystal's relaxation began in space group C2 with 10 atoms in the primitive cell, and ended within 0.03 Å of the higher symmetry of space group Ima2.", "The crystal lies 10 meV per atom above another structure of this formula, one from OQMD in space group Ima2 too but with its atoms arranged differently.", "At its size, the gap in r²SCAN is typically 20 to 40% too narrow, by our tests, and can be under half the real one."]}, "run_times": {"this_property": ["r²SCAN DFPT Γ-point phonons, permittivity and Born charges with their ground state (10 atoms, 192 k-points, 600-point k-mesh for the density and further k-points of its own for the field's response): 53 s on 16 vCPUs (AMD EPYC)."]}}